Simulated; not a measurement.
{"formula": "Li3MnV2Se6", "space_group": "C2/m", "property": "band gap", "method": {"name": "HSE06, without phonons or spin–orbit coupling", "program": "dft", "known_error": "In our tests HSE06 and r²SCAN disagreed on which magnets are half-metals, as on Co₂MnSi and Co₂FeSi, and we have no test of one spin's gap against measurement."}, "notes": ["HSE06 exaggerates a metal's splitting of the spins, and can make a half-metal of one that really has no such gap, or no moments.", "The calculation keeps the crystal's symmetry, so it could miss a gap that needs orbitals or charges to order, or atoms to pair.", "The remaining notes are on the crystal's structure and ground state.", "Without a U, r²SCAN can turn an insulating sulfide or selenide with moments into a metal, as r²SCAN did GaV₄S₈ in our tests, though most such metals had no gap in HSE06 either.", "r²SCAN can give a metal moments that are too large, or that the real one lacks, and can choose the wrong order."], "caution": "Some of these results are doubtful; see the notes after them.", "structure": {"cell": {"a": 16.613, "b": 3.712, "c": 7.577, "beta": 106.12}, "sites": [["Li", "2a", 0, 0, 0], ["Li", "4i", 0.334, 0, 0.6453], ["Mn", "2c", 0, 0, 0.5], ["V", "4i", 0.3212, 0, 0.1481], ["Se", "4i", 0.1652, 0, 0.607], ["Se", "4i", 0.167, 0, 0.0776], ["Se", "4i", 0.4895, 0, 0.2567]], "relaxed_in": "r²SCAN", "starting_structure": "a calculated one, made by putting other elements into a structure from the Materials Project or the Crystallography Open Database and relaxing it with the learned potential PET-OMat"}, "values": {"band_gap_eV": 0.0, "gap_of_one_spin_eV": 1.96}, "ground_state": {"method": "r²SCAN", "program": "dft", "energy_above_hull_meV_per_atom": 13, "band_gap_eV": 0.0, "magnetic_order": "ferromagnetic"}, "notes_on_the_results": {"notes": ["It is a half-metal in HSE06: the minority spin has a gap of 1.96 eV, with the Fermi level about 0.3 eV above the gap's lower edge.", "HSE06's state is the lower of two that were found with the d or f orbitals filled differently, by 3 meV per atom.", "In r²SCAN it is a half-metal too."]}, "run_times": {"this_property": ["HSE06 single point with band energies, 2 runs (12 atoms, 80 k-points, bands at 13 k-points, spin-polarised): 53 s to 4.0 min each on 16 vCPUs.", "PBEsol+U single point, 6 runs (12 atoms, 15 k-points, spin-polarised): 13 to 23 s each on 4 vCPUs (Intel Xeon), summing to 98 s.", "PBEsol+U search for the lowest filling of the orbitals (12 atoms, 15 k-points, spin-polarised, light settings): 5.2 min on 4 vCPUs (Intel Xeon).", "Together these used 1.8 vCPU-hours."]}}